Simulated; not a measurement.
{"formula": "YbAgGe", "space_group": "P-62m", "property": "a calculation that gave no result", "of": "relaxed structure and ground state", "method": {"name": "r²SCANh", "program": "dft", "in_general": "The crystal is relaxed with density functional theory in a plane-wave PAW code, using r²SCANh, a hybrid of r²SCAN with a tenth of exact exchange, with spin. DFT starts from a learned potential's guess (PET-MAD or PET-OMat) where that lies near the starting structure, and from the starting structure too where the guess goes far. A few collinear magnetic orders are tried wherever a moment survives, and the relaxation keeps the starting symmetry unless such an order lowers it. All this is at 0 K, for perfectly ordered crystals, without zero-point energy, spin–orbit coupling, a Hubbard U or long-range dispersion forces. Here r²SCAN relaxes each crystal first and searches its magnetic orders. r²SCANh then relaxes it again on a coarser k-mesh, and its energy is corrected to the usual mesh by the change that r²SCAN shows between the two. That leaves an error of about 2 meV per atom in an insulator, and up to 20 in a metal. Where both functionals give a crystal no moments and a gap of over 0.15 eV, and r²SCAN shows that the coarser mesh displaces its structure, that is corrected in the same way."}, "notes": ["Its times may leave out other runs that it had begun."], "structure": {"relaxed_in": null, "starting_structure": "a measured one from the Crystallography Open Database", "before_relaxation": {"space_group": "P-62m", "cell": {"a": 7.052, "c": 4.139}, "sites": [["Yb", "3f", 0.4184, 0, 0], ["Ag", "3g", 0.7499, 0, 0.5], ["Ge", "1a", 0, 0, 0], ["Ge", "2d", "1/3", "2/3", 0.5]]}}, "notes_on_the_results": {"notes": ["The electrons did not reach self-consistency."]}, "run_times": {"this_calculation": ["r²SCAN single point, 11 runs: from 32 s (9 atoms, 225 k-points, light settings) to 7.1 min (9 atoms, 576 k-points, spin-polarised) on 4 vCPUs, summing to 35 min.", "r²SCAN single point, 4 runs (spin-polarised): from 1.9 min (18 atoms, 162 k-points, light settings) to 7.0 min (9 atoms, 576 k-points) on 16 vCPUs, summing to 18 min.", "r²SCAN single point (18 atoms, 288 k-points, spin-polarised): 10 min on 32 vCPUs (AMD EPYC).", "r²SCAN relaxation (9 atoms, 225 k-points, spin-polarised, 6 steps): 74 s on 16 vCPUs (AMD EPYC).", "r²SCAN single point, with its SCF unconverged (18 atoms, 288 k-points, spin-polarised): 5.1 min on 16 vCPUs (AMD EPYC).", "r²SCANh single point, with its SCF unconverged, 2 runs (9 atoms, 96 k-points, spin-polarised): 2.2 to 2.4 min each on 16 vCPUs.", "r²SCANh single point, 2 runs (9 atoms, 96 k-points): 1.7 min and 39 min (spin-polarised) on 16 vCPUs.", "r²SCANh relaxation, with its SCF unconverged, 2 runs (9 atoms, 96 k-points, spin-polarised): 67 s to 6.0 min each on 16 vCPUs.", "Together these used 28 vCPU-hours."]}}